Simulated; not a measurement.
{"formula": "Zn4CrSe5", "space_group": "Cm", "property": "magnetic moments under pressure", "method": {"name": "r²SCAN, from cells of slightly less and more volume with the shape and atoms relaxed, at 0 K", "program": "dft", "known_error": "In our tests of r²SCAN on three strongly magnetic metals, the net moment's fall with pressure was within 12% of the measured one in two of them, but three times too small in YFe₂, and in 29 crystals whose d ln m/d ln V was 1 or more, another meta-GGA found no magnetic order in half, and typically differed by a factor of two in the rest."}, "notes": ["The remaining notes are on the crystal's structure and ground state.", "Without a U, r²SCAN can turn an insulating sulfide or selenide with moments into a metal, as r²SCAN did GaV₄S₈ in our tests, though most such metals had no gap in HSE06 either.", "r²SCAN can give a metal moments that are too large, or that the real one lacks, and can choose the wrong order.", "r²SCAN puts the magnetic metals Cr, Fe and Co too low in energy beside many of their compounds, so this crystal's energy above the hull may be too high."], "caution": "The crystal's structure or ground state is in some doubt; see the notes after the results.", "values": {"log_moment_slope_with_log_volume": 0.17, "hydrostatic_bulk_modulus_GPa": 63.0}, "structure": {"cell": {"a": 13.38, "b": 3.983, "c": 9.829, "beta": 118.34}, "sites": [["Zn", "2a", 0, 0, 0], ["Zn", "2a", 0.2023, 0, 0.795], ["Zn", "2a", 0.4067, 0, 0.6039], ["Zn", "2a", 0.6112, 0, 0.4024], ["Cr", "2a", 0.8033, 0, 0.1929], ["Se", "2a", 0.0104, 0, 0.2553], ["Se", "2a", 0.1969, 0, 0.0423], ["Se", "2a", 0.4018, 0, 0.8508], ["Se", "2a", 0.604, 0, 0.6482], ["Se", "2a", 0.8094, 0, 0.4543]], "relaxed_in": "r²SCAN", "starting_structure": "a guess, made by putting other elements into another crystal's structure, and relaxing or resizing it with learned potentials"}, "ground_state": {"method": "r²SCAN", "program": "dft", "energy_above_hull_meV_per_atom": 74, "magnetic_order": "ferromagnetic", "kind_of_order_is_decided_in_this_method": false}, "notes_on_the_results": {"notes": ["With 2% less and more volume (steps of 0.02 in ln V), and the shape and atoms relaxed, in the same magnetic order, the pressure changes by +1.31 and −1.20 GPa, which is a bulk modulus of 63.0 GPa. Each 1% of volume changes a by 0.35%, b by 0.36% and c by 0.34%, and the angles too.", "The integral of the spin density's size, which is 0.44 μB per atom, changes by −0.33% when squeezed and by +0.33% when stretched, so d ln m/d ln V is 0.17. The net moment doesn't change.", "The remaining notes are on the crystal's structure and ground state.", "The magnetic order is undecided, since the lowest states are too close to rank with confidence."]}, "run_times": {"this_property": ["r²SCAN relaxation in a fixed cell, 9 runs (10 atoms, 432 k-points, spin-polarised): from 66 s (3 steps) to 1.7 min (4 steps) on 16 vCPUs, summing to 13 min."]}}